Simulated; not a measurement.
{"formula": "W2Si", "space_group": "I4/mcm", "property": "optical response and colour of a metal", "method": {"name": "r²SCAN", "program": "dft", "known_error": "In our tests on 21 metals, its reflectance near 633 nm missed the measured one by 4 percentage points in the median, but by 19 to 28 in copper, TiN and AuAl₂, and in an earlier test by 38 in VN."}, "notes": ["The spectrum is that of independent particles, without local fields or spin–orbit coupling. The free electrons' damping isn't calculated, but taken as 0.1 eV. The transitions between bands are smeared by 0.1 eV, and their lifetimes, which would smooth peaks and dips, are left out.", "A reflectance is a flat surface's at normal incidence, and the colour is that of its mirror reflection in daylight. They and ε are means over polarisations. The film is free-standing and has that mean ε, and the sunlight is AM1.5G. The sphere is far smaller than the wavelength, and a value for a range is a mean over photon energy.", "The lowest plasmon is taken as the first energy at which ε₁ rises through zero with an ε₂ under 2, or under 5 if that zero is sharp. The strongest peak of energy loss can lie far higher. Over 8 eV ε₁ often grazes zero, so the plasmon can be many eV wide, and another zero could have counted. Its energy hasn't been tested against measurement."], "values": {"unscreened_plasma_energy_of_free_electrons_eV": 5.59, "least_unscreened_plasma_energy_over_polarisations_eV": 4.84, "polarisation_of_plasmon_and_onset": "along c", "lowest_plasmon_eV": 23.83, "interband_onset_eV": null, "reflectance_percent": {"450 nm": 53, "550 nm": 52, "633 nm": 51, "650 nm": 52}, "permittivity_at_633_nm": {"ε1": 4.8, "ε2": 21}, "interband_ε2": {"0.5 eV": 58, "0.75 eV": 33, "1 eV": 32, "1.25 eV": 25, "1.5 eV": 22, "2 eV": 21, "3 eV": 15, "5 eV": 12}, "colour_CIELAB": {"L*": 77, "a*": 0, "b*": -1, "C*": 1}, "sunlight_absorbed_by_an_opaque_piece_percent": 41, "daylight_through_a_10_nm_film_percent": 20, "width_of_hyperbolic_range_eV": 0.0, "absorption_of_a_small_sphere_in_water_um2_per_um3": {"400 to 700 nm": 13, "700 to 1350 nm": 5.2}, "mean_interband_ε2_from_800_to_2500_nm": 32}, "structure": {"cell": {"a": 5.944, "c": 4.895}, "sites": [["W", "8h", 0.1594, 0.6594, 0], ["Si", "4a", 0, 0, 0.25]], "relaxed_in": "r²SCAN", "starting_structure": "a calculated one from the Open Quantum Materials Database"}, "ground_state": {"method": "r²SCAN", "program": "dft", "energy_above_hull_meV_per_atom": 21, "magnetic_order": "none"}, "notes_on_the_results": {"notes": ["The free electrons' plasma energy is 5.59 eV (4.8 across c and 6.9 along c). The plasmon is given for light polarised along c, where the crystal conducts best. That polarisation's ε₁ first rises through zero at 1.91 eV, but with an ε₂ of 13 that is too damped to count as a plasmon. The lowest zero that is sharp, or has little loss, is the plasmon at 23.83 eV.", "For light polarised along c, the ε₂ of the transitions between bands is already over 1 at 0.3 eV, the lowest energy that is looked at, so no onset is given. A clear window, in which it stays under 1 just above the plasmon, is looked for only where the plasmon lies under 5 eV.", "At 633 nm, depending on the polarisation, it reflects 54% across c and 47% along c, a contrast of 7 points.", "The absorption of a small sphere of it in water has no strong, clear peak between 0.5 and 5 eV, but rises to 41 μm² per μm³ by 5 eV. The sphere's plasmon needs ε₁ near −3.5 and a small ε₂.", "From 0.86 eV to 1.90 eV, ε₁ is negative for one polarisation and positive for another, and that is the widest of several such stretches. But to count as hyperbolic it has to be larger in size than ε₂ in both, and no such range is 0.05 eV wide. Within that stretch it comes nearest at 1.76 eV, where ε is 6.2 + 26i across c and −3.0 + 12i along c.", "The remaining notes are on the crystal's structure and ground state.", "Another structure of this formula, one from OQMD in space group Fddd, lies 21 meV per atom below the crystal."]}, "run_times": {"this_property": ["r²SCAN single point with independent-particle optics (6 atoms, 9×9×9 k-mesh, 48 empty bands): 3.0 min on 4 vCPUs (AMD EPYC)."]}}